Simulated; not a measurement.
{"formula": "Gd2O2Te", "space_group": "I4/mmm", "property": "magnetocrystalline anisotropy and orbital moments", "method": {"name": "r²SCAN with spin–orbit coupling, in the projected form, by second variation, and then self-consistently", "program": "dft", "known_error": "On insulators of Gd and Eu in our tests, the results that passed our checks missed the measured anisotropy by up to 0.4 meV for each such atom. r²SCAN has no unique form for spins that can tilt. On 60 random magnets with small cells, in the DFT code but with older PAW data and coarser k-meshes, the spin–orbit part in its multicollinear form, which we trust less, differed from the projected form's by a median of 21%, and had the other sign for 6."}, "notes": ["In the calculated order, spins are opposed in half of the Gd–Gd pairs at 3.59 Å and in all at 3.96 Å. The real crystal's pattern can be another.", "A half-filled f shell has next to no orbital moment, so its own anisotropy is small. In our tests on gadolinium and on compounds of it and of europium, the results that passed our checks missed the measured anisotropy by up to 0.4 meV for each such atom in insulators, in r²SCAN, and by up to 1.8 in metals, in PBEsol.", "The anisotropy is for 0 K, and includes the dipolar energy. We haven't tested the orbital moments against measurements.", "The remaining notes are on the crystal's structure and ground state.", "The gap in r²SCAN is typically 20 to 30% too narrow, by our tests.", "r²SCAN can choose the wrong magnetic order, or give one to a crystal that really has none."], "caution": "The crystal's structure or ground state is in some doubt; see the notes after the results.", "structure": {"cell": {"a": 3.963, "c": 12.617}, "sites": [["Gd", "4e", 0, 0, 0.3388], ["O", "4d", 0, 0.5, 0.25], ["Te", "2a", 0, 0, 0]], "relaxed_in": "r²SCAN", "starting_structure": "a measured one from the Crystallography Open Database"}, "values": {"anisotropy_constant_MJ_per_m3": 0.23, "anisotropy_energy_meV_per_magnetic_atom": 0.07, "easy_axis": "[1 −1 0]", "hard_axis": "[110]", "direction_is_clear_of_the_known_error": false, "orbital_moments_μB": {"spins along [1 −1 0]": {"Gd": 0.016}, "spins along c": {"Gd": 0.019}}}, "ground_state": {"method": "r²SCAN", "program": "dft", "energy_above_hull_meV_per_atom": 0, "magnetic_order": "antiferromagnetic"}, "notes_on_the_results": {"notes": ["Spin–orbit coupling is added to the collinear state by second variation, and then self-consistently. In r²SCAN the spin moments within atomic spheres are Gd ±6.85 μB. Without spin–orbit coupling, and on a rough k-mesh, the gap is about 1.8 eV. With the coupling, the narrowest in the self-consistent runs is 1.77 eV.", "The easiest direction comes out as [1 −1 0]. Spins along c cost 0.070 meV per magnetic atom more, and along [110], the hardest, 0.152. The barrier between the first two is K = 0.226 MJ/m³, to within about 0.001 from the k-points and their smearing. K is less than semilocal functionals can miss by for half-filled f shells, so which direction is easier isn't settled. The order has less symmetry than the crystal, and this is for the domain whose spins are reversed by the shortest step along [1 −1 1] and kept by that along [111].", "In meV per magnetic atom, the energy along c less that along [1 −1 0] is made of +0.0281 from spin–orbit coupling in second variation, +0.0019 from making it self-consistent and +0.0400 from the dipolar fields between the atoms (without a sample's shape). Half the change in each element's spin–orbit energy is Gd +0.0119, O −0.0081, Te +0.0593. That splits what two elements cause together equally between them, and would add up to the first part if second order were exact. Here the shares add up to +0.0630, which is far from it, so they are at best a rough guide to which element causes the anisotropy.", "Orbital moments are means over a site's atoms, projected on orthogonalised (Löwdin) atomic orbitals, in second variation, and positive where parallel to the atom's spin.", "The dipolar part is summed over the spin density of the run without spin–orbit coupling. It leaves out each atom's field on itself, taking an atom to be all the points that lie nearest to it. With touching spheres as the atoms, it would be +0.0378 meV per magnetic atom, in place of +0.0400.", "In its projected form, r²SCAN sees the spin density only along the direction that is being tested, so a tilt of the spins away from that direction has no exchange field.", "The finest k-mesh has 384 points, with a smearing of 0.05 eV. The directions are compared by their free energies at that smearing. The PAW data and the cutoff, of 594 eV, are the defaults of the DFT code.", "The remaining notes are on the crystal's structure and ground state.", "In rougher runs, whose k-points may differ, another magnetic order has nearly the lowest one's energy, and a gap in r²SCAN that is about 0.3 eV narrower."]}, "run_times": {"this_property": ["r²SCAN single point (10 atoms, 48 k-points, spin-polarised): 7 s on 16 vCPUs (Intel Xeon).", "NumPy and SciPy, dipolar sum over the spin density: 3 s on 16 vCPUs (Intel Xeon).", "r²SCAN single point with force-theorem magnetic anisotropy, continued from the converged state, 2 runs (10 atoms, 48 k-points, spin-polarised): 14 s and 42 s (384-point k-mesh for the non-self-consistent bands) on 16 vCPUs (Intel Xeon).", "r²SCAN+SOC single point, 3 runs (10 atoms, 384 k-points, non-collinear): 67 to 69 s each on 16 vCPUs (Intel Xeon), summing to 3.4 min.", "Together these used 72 vCPU-minutes."]}}